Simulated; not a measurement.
{"formula": "Nd3SbO7", "space_group": "Cmcm", "property": "electronic permittivity and Born charges", "method": {"name": "HSE06 perturbation theory, with the ions held, on the structure from r²SCAN", "program": "our DFT code", "known_error": "In our tests of HSE06 on 19 crystals without moments, the electronic permittivity was typically 2% from the measured one, and at worst 35% too low, but no tested crystal had 4f in the core."}, "notes": ["The indices and the reflectance, at normal incidence, hold well below the gap and above the vibrations, and the polarisability is by Clausius and Mossotti's relation. A single permittivity is a mean over directions, and the single index and the reflectance follow from the mean electronic permittivity. The principal indices are listed lowest first, and the birefringence is their spread.", "Tensors have x along a and y in the plane of a and b, and a Born tensor is that of the atom at its site's listed position, with a row for each direction of the field. An element's sites are numbered in the structure's order.", "The values leave out spin–orbit coupling.", "The remaining notes are on the crystal's structure and ground state.", "Nd is calculated as trivalent, with its 4f electrons held in the core, so their moment and levels are left out. Its PAW file is pslibrary's, regenerated with an added f projector that was set by agreement with VASP.", "The gap in r²SCAN is usually too narrow, but the 4f levels that are left out, above all Pr's and Tb's, can really lie inside a wide gap, and make the real one narrower still.", "The ground state's values with spin–orbit coupling are our DFT code's without it, plus the changes that VASP finds in r²SCAN, since our DFT code can't add it with our PAW files that hold 4f electrons in the core."], "caution": "Some of these results are doubtful; see the notes after them.", "structure": {"cell": {"a": 10.939, "b": 7.546, "c": 7.664}, "sites": [["Nd", "4a", 0, 0, 0], ["Nd", "8g", 0.2267, 0.2939, 0.25], ["Sb", "4b", 0, 0.5, 0], ["O", "4c", 0, 0.4206, 0.25], ["O", "8g", 0.1317, 0.0212, 0.25], ["O", "16h", 0.1258, 0.3144, 0.5345]], "relaxed_in": "r²SCAN", "starting_structure": "a calculated one from the Materials Project"}, "values": {"electronic_permittivity": 3.93, "refractive_index": 1.98, "principal_refractive_indices": [1.968, 1.989, 1.992], "birefringence": 0.024, "reflectance_below_the_gap": 0.109, "electronic_polarisability_Å3_per_formula_unit": 18.7, "electronic_permittivity_tensor": [[3.96, 0, 0], [0, 3.87, 0], [0, 0, 3.97]], "born_charges_e": [{"site": "Nd1", "mean": 4.09, "tensor": [[3.87, 0, 0], [0, 3.78, 0.13], [0, 0.21, 4.63]]}, {"site": "Nd2", "mean": 4.01, "tensor": [[4.29, 0.39, 0], [0.29, 3.86, 0], [0, 0, 3.87]]}, {"site": "Sb", "mean": 4.86, "tensor": [[4.66, 0, 0], [0, 4.91, -0.06], [0, -0.62, 5.0]]}, {"site": "O1", "mean": -2.34, "tensor": [[-2.07, 0, 0], [0, -1.6, 0], [0, 0, -3.34]]}, {"site": "O2", "mean": -2.73, "tensor": [[-2.75, -0.07, 0], [0.1, -2.87, 0], [0, 0, -2.57]]}, {"site": "O3", "mean": -2.29, "tensor": [[-2.38, 0.45, -0.15], [0.44, -2.27, 0.08], [-0.2, 0.11, -2.22]]}]}, "ground_state": {"method": "r²SCAN", "program": "our DFT code", "energy_above_hull_meV_per_atom": 0, "magnetic_order_without_4f_moments": "none"}, "notes_on_the_results": {"notes": ["The field's k-mesh was a little too coarse. So HSE06's response is corrected by two thirds of the change that r²SCAN shows from that mesh to a converged one, since HSE06's electronic permittivity changed by about that share in our tests. Uncorrected, the mean electronic permittivity is 3.88.", "The structure's stability wasn't tested in HSE06. In r²SCAN a vibration at Γ is imaginary, at 28i cm⁻¹."]}, "run_times": {"this_property": ["Our DFT code, HSE06 single point (22 atoms, 8 k-points): 44 s on 16 vCPUs (Intel Xeon).", "Our DFT code, HSE06 DFPT permittivity and Born charges with their ground state (22 atoms, 8 k-points): 7.0 min on 16 vCPUs (Intel Xeon).", "Our DFT code, r²SCAN DFPT permittivity and Born charges with their ground state (22 atoms, 8 k-points): 3.0 min on 4 vCPUs (Intel Xeon).", "Our DFT code, r²SCAN DFPT permittivity and Born charges with their ground state (22 atoms, 36 k-points, 144-point k-mesh for the field's response in a reduced basis): 3.5 min on 16 vCPUs (AMD EPYC).", "Together these used 3.2 vCPU-hours."]}}